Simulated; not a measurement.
{"formula": "VMn4Ga", "space_group": "C2/m", "property": "electric field gradients and quadrupole couplings", "method": {"name": "r²SCAN", "program": "dft", "known_error": "In our tests on 74 crystals, none a known magnet or with a U, 83 quadrupole couplings lay typically 10% from the measured ones, but small ones can be far off, and in four salts with nearly degenerate d orbitals Fe's Mössbauer splittings were mostly 1.6 to 3 times too large."}, "notes": ["The gradients are for atoms at rest. Vzz is the tensor's principal value of largest size. A coupling is the size of eQVzz/h, for the isotope's tabulated quadrupole moment Q (Stone, IAEA, INDC(NDS)-0833, 2021). A site's number counts its element's sites in the structure's order.", "The gradients are those of the magnetic state, whose order, uneven filling of the orbitals or slight distortion can give a site a gradient or an asymmetry that the structure's symmetry forbids. Where it makes a site's atoms differ, the largest is given. An NQR line leaves out the hyperfine field of that order, which would split it.", "The remaining notes are on the crystal's structure and ground state.", "r²SCAN can give a metal moments that are too large, or that the real one lacks, and can choose the wrong order.", "r²SCAN's large moments on Mn made several metals' volumes over 5% too large in our tests."], "caution": "Some of these results are doubtful; see the notes after them.", "values": {"sites": {"V": {"Vzz_1e21_V_per_m2": 1.78, "asymmetry": 0.85, "isotope": "51V", "quadrupole_coupling_size_MHz": 2.24, "highest_NQR_line_MHz": 0.442}, "Mn1": {"Vzz_1e21_V_per_m2": -1.54, "asymmetry": 0.58, "isotope": "55Mn", "quadrupole_coupling_size_MHz": 12.3, "highest_NQR_line_MHz": 3.49}, "Mn2": {"Vzz_1e21_V_per_m2": -2.19, "asymmetry": 0.0, "isotope": "55Mn", "quadrupole_coupling_size_MHz": 17.5, "highest_NQR_line_MHz": 5.24}, "Ga": {"Vzz_1e21_V_per_m2": 3.85, "asymmetry": 0.29, "Vzz_axis": "along b", "isotope": "69Ga", "quadrupole_coupling_size_MHz": 15.9, "highest_NQR_line_MHz": 8.08}}}, "structure": {"cell": {"a": 9.648, "b": 3.134, "c": 5.981, "beta": 108.17}, "sites": [["V", "2a", 0, 0, 0], ["Mn", "4i", 0.3335, 0, 0.6717], ["Mn", "4i", 0.3319, 0, 0.1615], ["Ga", "2c", 0, 0, 0.5]], "relaxed_in": "r²SCAN", "starting_structure": "a calculated one from the Alexandria database"}, "ground_state": {"method": "r²SCAN", "program": "dft", "energy_above_hull_meV_per_atom": 17, "magnetic_order": "antiferromagnetic"}, "notes_on_the_results": {"notes": ["By Löwdin's projections, Ga's p orbital along the axis of Vzz holds 0.87 electrons, and the two across it 1.11 each on average. These counts move charge from anions to cations, so they compare only between sites with like neighbours, and to about 0.03 electron. In our tests such counts followed large changes of a gradient, but not always those of about 10%.", "At V, Mn1 and Mn2, a coarser mesh of k-points may change the gradient by up to a quarter, or by 0.04 × 10²¹ V/m² where it is small.", "Where the asymmetry is near 1, Vzz's sign and axis say little."]}, "run_times": {"this_property": ["r²SCAN single point with electric field gradients, 2 runs (12 atoms, spin-polarised): 55 s (540 k-points) and 2.0 min (1,080 k-points) on 16 vCPUs (AMD EPYC).", "r²SCAN single point (12 atoms, 540 k-points, spin-polarised): 70 s on 16 vCPUs (AMD EPYC).", "Together these used 65 vCPU-minutes."]}}